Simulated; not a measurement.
{"material": "amorphous SiO₂/largely crystalline HfO₂ with an oxide layer of 75% Sr and 25% In", "family": "dipole layers between amorphous silica and largely crystalline hafnia", "design": {"dopant": "Sr", "codopant": "In", "share": 25}, "added_cations_1e14_per_cm2": {"In": 1.81, "Sr": 5.44}, "method": "Learned potentials made this structure. NEP89 quenched the two films, and PET-MAD relaxed them, and then, with every mass set to 25 u, melted the middle of the stack at 5000 K, held it at 3200 K for 4.5 ps, cooled it to 1400 K in 9 ps and then to 100 K, and relaxed it. r²SCAN at 500 eV (PAW, Γ point, dipole correction) then relaxed it for up to 12 steps, towards 0.12 eV/Å. Atoms tagged 0 stayed where the potentials put them, and those tagged 2 moved as one body. The undoped stacks' and crystalline oxides' values were calculated beforehand in the DFT code, with the same PAW files. A threshold shift is the vacuum step of a blank, which is the same stack with a layer of HfO₂, less this stack's.", "check_against_measurements": "This method missed its check: for six elements, differences between mean shifts were 0.32 V off, where 0.25 was allowed and predicting no change gives 0.44. That supports a large change's direction, and not its size. The other quantities are unchecked. No measured shift was compared for In. Measured with Sr alone, in other stacks: the most negative of five caps of unknown dose (Kirsch et al., Applied Physics Letters, 2008), whose shifts were 0.25 to 0.6 V in size (Sivasubramani et al., VLSI Symposium 2007).", "limits": "There is no silicon channel, gate metal or fixed charge, and the layer was put at the interface by hand. The potentials have no explicit long-range electrostatics. PET-MAD's energies favour large dipoles more than r²SCAN's do, so it probably exaggerates differences between layers. The slab's free faces can set its gap. The melt's height is fixed by an assumed volume for each oxide, which the added thickness mostly repeats.", "note": "This is one small glass. Its step scatters from glass to glass by 0.6 to 1.2 V, depending on the layer, so only the mean of many is a prediction. A state's shares are as the DFT code divides it among the atoms, and another division would give other shares.", "zero_of_the_shifts": "The blank only adds HfO₂ to HfO₂, which should shift nothing, yet its vacuum step lies 0.26 ± 0.05 V from that of the stack with no layer, for an unknown cause. So the zero of these shifts is unsure by about that much, and those from the blank were mostly more negative than the measured ones.", "threshold_shift_of_all_cells_V": {"mean": -1.067, "standard_error": 0.08, "cells": 127, "mean_from_the_stack_with_no_layer": -0.805}, "r2SCAN": {"vacuum_step_hafnia_less_silica_eV": -2.399, "slab_gap_eV": 2.039, "highest_filled_state_shares": {"O": 0.94, "Si": 0.05, "Hf": 0.0, "Sr": 0.01, "In": 0.0}, "lowest_empty_state_shares": {"O": 0.49, "Si": 0.01, "Hf": 0.05, "Sr": 0.31, "In": 0.14}, "threshold_shift_V": 0.577, "largest_force_left_eV_per_angstrom": 0.267, "dopants": {"In": {"effective_coordination_number": 4.69, "oxygen_bond_angstrom": 2.133, "share_of_its_oxygens_on_Si": 0.5, "share_of_its_oxygens_on_Hf": 0.5}, "Sr": {"effective_coordination_number": 4.7, "oxygen_bond_angstrom": 2.484, "share_of_its_oxygens_on_Si": 0.72, "share_of_its_oxygens_on_Hf": 0.4}}, "Si_O_Si_bridges": 41, "oxygens_on_one_Si": 14, "O_O_bonds": 0}, "structure_from_the_learned_potentials": {"cell_angstrom": [10.5, 10.5, 29.0], "elements": "O O Si O O O O O O Si Si Si Si O O Si O Si O O O Si Si O O Si O O Si O O O O Si O Si Si O O Si O O O O O O O O Si O O O Si O O O O Si Si Si Si O Si Si O O O O O Si O O Hf O O Hf O Hf Hf O O O Hf Hf O O Hf O Hf O Hf O O O Hf O Hf O O O O O Hf O O O O O O O O O O O O O O O O Hf O O Hf Hf O O O Hf O O Hf Hf O O O Hf O O Hf Hf O Hf Hf Hf Sr O O Sr Sr O In O Sr O Sr O O Sr O O In", "tags": "11001001010010001110111011101010100111100110100101100101011000010011101021212121212121112222221211111221222211121111211111121122221122221221212211111111111111111", "positions_angstrom": [[4.626, 4.828, 15.287], [4.427, 8.393, 9.845], [0.344, 5.976, 6.132], [9.718, 9.804, 5.321], [6.055, 1.878, 16.437], [4.152, 6.838, 7.819], [7.251, 0.693, 5.205], [8.671, 5.09, 11.63], [0.529, 8.757, 7.44], [7.135, 8.266, 12.119], [0.458, 9.596, 8.812], [3.5, 6.407, 6.392], [4.674, 4.878, 11.179], [6.832, 5.11, 6.682], [0.654, 3.058, 7.864], [5.507, 4.121, 6.551], [6.771, 10.478, 9.701], [9.559, 10.064, 11.335], [8.124, 5.575, 9.084], [6.113, 8.684, 7.825], [2.91, 8.64, 12.005], [4.176, 2.922, 9.11], [7.617, 5.702, 10.603], [4.323, 5.068, 5.936], [9.586, 1.09, 11.734], [1.435, 8.338, 11.323], [4.823, 3.843, 12.433], [5.189, 3.599, 8.059], [1.467, 1.998, 8.817], [5.562, 2.706, 5.679], [6.148, 5.086, 10.594], [8.28, 10.356, 7.409], [7.529, 2.514, 9.908], [6.818, 10.139, 8.092], [4.544, 0.043, 5.289], [4.747, 1.273, 15.613], [5.747, 2.673, 13.075], [5.554, 8.696, 12.152], [9.621, 9.541, 9.79], [5.759, 1.071, 5.842], [3.595, 9.379, 7.44], [4.194, 6.373, 11.612], [4.916, 1.824, 10.012], [9.48, 6.137, 7.062], [3.442, 1.894, 16.416], [8.721, 3.647, 7.413], [3.735, 7.748, 5.43], [1.574, 8.947, 9.806], [0.486, 8.895, 5.806], [1.34, 2.351, 10.329], [7.514, 7.318, 10.885], [1.92, 6.02, 6.61], [4.563, 8.34, 8.244], [4.296, 7.538, 14.516], [1.916, 9.595, 5.361], [3.726, 4.18, 10.074], [0.292, 7.362, 5.236], [4.262, 7.984, 11.396], [6.465, 1.481, 10.376], [8.717, 0.44, 5.937], [3.476, 9.358, 5.811], [0.119, 4.393, 5.654], [10.071, 3.192, 6.648], [4.578, 6.387, 15.626], [9.642, 1.796, 5.936], [0.574, 0.648, 8.436], [0.992, 6.84, 11.528], [3.005, 2.149, 8.289], [4.743, 1.903, 14.127], [8.234, 5.179, 7.55], [8.174, 9.517, 12.077], [5.866, 0.78, 7.438], [6.617, 5.852, 22.268], [10.245, 7.664, 16.221], [4.868, 6.966, 21.977], [6.561, 6.872, 18.381], [6.616, 4.479, 23.74], [4.88, 4.268, 19.766], [1.369, 3.188, 23.368], [6.606, 8.282, 19.906], [3.119, 4.48, 23.739], [6.677, 0.32, 20.124], [8.368, 8.439, 23.364], [2.962, 1.415, 18.356], [1.37, 9.694, 21.781], [3.258, 3.091, 19.454], [8.411, 4.178, 19.546], [10.077, 3.009, 19.794], [3.117, 5.852, 22.266], [3.117, 9.729, 23.74], [10.118, 0.606, 22.264], [10.118, 4.482, 23.741], [3.118, 2.038, 23.795], [6.618, 7.288, 23.793], [1.367, 9.369, 19.697], [1.369, 4.443, 21.784], [10.156, 6.879, 18.159], [10.089, 5.534, 20.017], [7.384, 7.551, 13.548], [4.841, 0.493, 18.329], [3.13, 8.311, 20.038], [8.366, 4.444, 21.785], [8.368, 3.188, 23.368], [1.274, 2.698, 17.953], [10.118, 2.04, 23.792], [3.117, 7.288, 23.79], [4.868, 1.717, 21.978], [10.118, 7.291, 23.792], [8.42, 2.701, 17.93], [10.138, 0.288, 19.996], [1.51, 7.968, 18.15], [8.366, 9.693, 21.78], [6.452, 3.056, 19.451], [1.477, 0.085, 18.063], [8.26, 8.036, 17.994], [3.071, 5.532, 20.142], [8.367, 6.968, 21.976], [4.802, 8.058, 18.206], [6.664, 5.571, 20.097], [6.75, 1.413, 18.295], [10.098, 8.226, 19.729], [8.32, 5.495, 17.992], [10.115, 1.443, 18.15], [6.617, 0.603, 22.267], [7.48, 9.951, 15.196], [4.89, 5.436, 18.196], [10.117, 9.732, 23.734], [1.369, 8.439, 23.364], [4.867, 9.69, 21.783], [1.369, 1.72, 21.977], [8.354, 9.349, 19.716], [1.246, 4.135, 19.605], [4.869, 4.441, 21.782], [6.619, 2.038, 23.794], [6.618, 9.73, 23.739], [4.868, 8.436, 23.366], [1.29, 5.421, 18.052], [8.368, 1.719, 21.976], [3.117, 0.603, 22.268], [3.148, 6.835, 18.565], [1.367, 6.968, 21.975], [4.857, 9.469, 19.712], [10.117, 5.854, 22.268], [4.869, 3.187, 23.366], [2.376, 8.861, 15.79], [10.034, 0.706, 16.248], [4.538, 10.168, 15.53], [9.65, 3.194, 10.406], [8.407, 1.178, 13.779], [8.302, 0.105, 18.12], [9.025, 9.352, 16.329], [3.178, 6.59, 16.5], [2.503, 4.128, 16.113], [7.043, 3.176, 13.896], [6.891, 4.247, 15.962], [6.084, 6.811, 16.26], [3.048, 0.334, 20.147], [9.721, 6.705, 12.972], [6.341, 1.485, 12.072], [0.276, 9.237, 12.142], [5.966, 8.696, 14.769]]}, "structure_after_r2SCAN": {"cell_angstrom": [10.5, 10.5, 29.0], "elements": "O O Si O O O O O O Si Si Si Si O O Si O Si O O O Si Si O O Si O O Si O O O O Si O Si Si O O Si O O O O O O O O Si O O O Si O O O O Si Si Si Si O Si Si O O O O O Si O O Hf O O Hf O Hf Hf O O O Hf Hf O O Hf O Hf O Hf O O O Hf O Hf O O O O O Hf O O O O O O O O O O O O O O O O Hf O O Hf Hf O O O Hf O O Hf Hf O O O Hf O O Hf Hf O Hf Hf Hf Sr O O Sr Sr O In O Sr O Sr O O Sr O O In", "tags": "11001001010010001110111011101010100111100110100101100101011000010011101021212121212121112222221211111221222211121111211111121122221122221221212211111111111111111", "positions_angstrom": [[4.194, 4.522, 15.111], [4.39, 8.465, 9.832], [0.344, 5.976, 6.132], [9.718, 9.804, 5.321], [5.57, 1.561, 16.186], [4.152, 6.838, 7.819], [7.251, 0.693, 5.205], [8.51, 5.044, 11.623], [0.529, 8.757, 7.44], [7.173, 8.249, 12.054], [0.458, 9.596, 8.812], [3.5, 6.407, 6.392], [4.595, 4.914, 11.054], [6.832, 5.11, 6.682], [0.654, 3.058, 7.864], [5.507, 4.121, 6.551], [6.768, 10.471, 9.699], [9.53, 10.218, 11.32], [8.162, 5.545, 9.089], [6.113, 8.684, 7.825], [2.917, 8.731, 12.02], [4.14, 2.905, 9.06], [7.543, 5.728, 10.558], [4.323, 5.068, 5.936], [9.317, 1.235, 11.703], [1.357, 8.519, 11.448], [4.818, 3.882, 12.288], [5.189, 3.599, 8.059], [1.44, 2.005, 8.838], [5.562, 2.706, 5.679], [6.035, 5.23, 10.443], [8.28, 10.356, 7.409], [7.359, 2.577, 9.822], [6.818, 10.139, 8.092], [4.544, 0.043, 5.289], [4.306, 1.025, 15.261], [5.569, 2.619, 12.964], [5.555, 8.64, 12.126], [9.62, 9.618, 9.807], [5.759, 1.071, 5.842], [3.595, 9.379, 7.44], [4.026, 6.392, 11.471], [4.82, 1.776, 9.975], [9.48, 6.137, 7.062], [2.966, 1.562, 16.078], [8.721, 3.647, 7.413], [3.735, 7.748, 5.43], [1.481, 8.816, 9.847], [0.486, 8.895, 5.806], [1.248, 2.358, 10.343], [7.492, 7.353, 10.775], [1.92, 6.02, 6.61], [4.563, 8.34, 8.244], [4.137, 7.149, 14.105], [1.916, 9.595, 5.361], [3.641, 4.171, 9.989], [0.292, 7.362, 5.236], [4.228, 7.999, 11.35], [6.384, 1.473, 10.325], [8.717, 0.44, 5.937], [3.476, 9.358, 5.811], [0.119, 4.393, 5.654], [10.071, 3.192, 6.648], [4.197, 6.097, 15.351], [9.642, 1.796, 5.936], [0.574, 0.648, 8.436], [0.853, 7.187, 12.179], [2.961, 2.128, 8.271], [4.428, 1.844, 13.867], [8.234, 5.179, 7.55], [8.241, 9.473, 12.105], [5.866, 0.78, 7.438], [6.103, 5.515, 21.981], [9.645, 7.188, 15.898], [4.354, 6.628, 21.69], [6.07, 6.585, 18.14], [6.102, 4.142, 23.453], [4.355, 3.988, 19.46], [0.856, 2.851, 23.081], [6.11, 7.98, 19.653], [2.605, 4.142, 23.452], [6.154, 0.017, 19.845], [7.854, 8.101, 23.077], [2.467, 1.084, 18.026], [0.857, 9.356, 21.494], [2.779, 2.768, 19.125], [7.911, 3.84, 19.274], [9.607, 2.704, 19.511], [2.603, 5.515, 21.978], [2.604, 9.392, 23.453], [9.604, 0.268, 21.977], [9.604, 4.144, 23.454], [2.604, 1.701, 23.508], [6.104, 6.951, 23.506], [0.843, 9.051, 19.415], [0.856, 4.106, 21.497], [9.653, 6.551, 17.92], [9.61, 5.216, 19.712], [7.341, 7.455, 13.458], [4.34, 0.142, 18.012], [2.613, 8.002, 19.707], [7.852, 4.106, 21.498], [7.854, 2.851, 23.08], [0.794, 2.408, 17.649], [9.604, 1.703, 23.505], [2.603, 6.95, 23.503], [4.354, 1.38, 21.69], [9.604, 6.954, 23.505], [7.915, 2.396, 17.678], [9.608, -0.026, 19.766], [0.921, 7.649, 17.89], [7.852, 9.356, 21.493], [5.916, 2.764, 19.115], [0.912, -0.172, 17.857], [7.786, 7.735, 17.735], [2.56, 5.246, 19.823], [7.854, 6.63, 21.689], [4.33, 7.748, 17.938], [6.135, 5.257, 19.828], [6.25, 1.082, 18.015], [9.571, 7.907, 19.503], [7.809, 5.176, 17.758], [9.636, 1.138, 17.905], [6.104, 0.265, 21.98], [7.058, 9.775, 15.096], [4.381, 5.142, 17.878], [9.603, 9.394, 23.446], [0.855, 8.101, 23.077], [4.354, 9.353, 21.496], [0.856, 1.382, 21.69], [7.858, 9.044, 19.443], [0.787, 3.827, 19.281], [4.355, 4.104, 21.495], [6.105, 1.701, 23.506], [6.105, 9.392, 23.452], [4.354, 8.099, 23.079], [0.835, 5.109, 17.717], [7.854, 1.382, 21.689], [2.604, 0.265, 21.981], [2.617, 6.582, 18.185], [0.854, 6.631, 21.688], [4.34, 9.157, 19.417], [9.603, 5.516, 21.981], [4.355, 2.85, 23.079], [2.15, 8.503, 14.451], [9.557, 0.444, 15.998], [4.128, 9.932, 15.005], [9.508, 3.197, 10.249], [8.138, 1.042, 13.771], [7.835, -0.191, 17.868], [8.641, 9.027, 16.07], [2.743, 6.444, 16.09], [2.06, 3.827, 15.822], [6.82, 3.062, 13.884], [6.396, 3.938, 15.942], [5.675, 6.537, 16.028], [2.558, 0.026, 19.857], [9.448, 6.318, 13.329], [6.226, 1.44, 12.004], [0.418, 9.701, 12.112], [5.686, 8.432, 14.551]]}, "run_times": ["melt and quench of 2 cells with the learned potential PET-MAD, 64 runs (161 atoms): 3,834 to 8,552 s each on 4 vCPUs (AMD EPYC).", "r²SCAN relaxation, 128 runs (161 atoms): 103 to 1,333 s each on 16 vCPUs (AMD EPYC, Intel Xeon).", "HSE06 single point, 4 runs (161 atoms): 414 to 574 s each on 16 vCPUs (AMD EPYC)."]}